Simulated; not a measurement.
{"formula": "Mg5Si2O8F2", "space_group": "P2_1/c", "property": "elastic stiffness", "method": {"name": "r²SCAN, from the stresses under strains of about 1% with the atoms relaxed, at 0 K", "program": "dft", "known_error": "In our tests of r²SCAN on semiconductors and insulators without moments, the bulk modulus was typically 6% from the measured one (167 crystals), and the shear modulus 4%, mostly too high (57)."}, "notes": ["The constants are the independent ones, in Voigt's notation, with x along a and y in the plane of a and b.", "The first three moduli are a polycrystal's, as Hill's means of Reuss's and Voigt's bounds, and they give the sound speeds and the Debye temperature. The hydrostatic bulk modulus is a single crystal's, in the limit of zero pressure. The minimum conductivity is Cahill's estimate of what vibrations alone would carry in the same solid fully disordered, at high temperature, and isn't the crystal's.", "An elastically stable crystal can still have unstable vibrations.", "The remaining notes are on the crystal's structure and ground state.", "The gap in r²SCAN is typically 20 to 30% too narrow, by our tests."], "structure": {"cell": {"a": 7.784, "b": 4.726, "c": 10.232, "beta": 109.22}, "sites": [["Mg", "2a", 0, 0, 0], ["Mg", "4e", 0.1983, 0.0077, 0.3282], ["Mg", "4e", 0.4202, 0.0077, 0.1128], ["Si", "4e", 0.2041, 0.5768, 0.1443], ["O", "4e", 0.026, 0.725, 0.1678], ["O", "4e", 0.2066, 0.2353, 0.1453], ["O", "4e", 0.2079, 0.7218, 0.9991], ["O", "4e", 0.3762, 0.731, 0.2604], ["F", "4e", 0.3944, 0.2235, 0.9399]], "relaxed_in": "r²SCAN", "starting_structure": "a measured one from the Crystallography Open Database"}, "values": {"bulk_modulus_GPa": 125, "shear_modulus_GPa": 78.0, "young_modulus_GPa": 194, "poisson_ratio": 0.24, "elastically_stable": true, "elastic_constants_GPa": {"C11": 211, "C12": 71.8, "C13": 75.7, "C22": 288, "C23": 69.0, "C33": 206, "C44": 76.0, "C55": 74.9, "C66": 80.2, "C15": 5.3, "C25": 2.4, "C35": -1.5, "C46": 3.9}, "density_g_per_cm3": 3.21, "hydrostatic_bulk_modulus_GPa": 124, "bulk_modulus_bounds_GPa": [124, 126], "shear_modulus_bounds_GPa": [77.2, 78.8], "universal_anisotropy_index": 0.12, "bulk_over_shear_modulus": 1.61, "young_moduli_along_x_y_z_GPa": [174, 253, 172], "linear_compressibilities_along_x_y_z_per_TPa": [2.96, 2.0, 3.09], "longitudinal_sound_speed_km_per_s": 8.45, "transverse_sound_speed_km_per_s": 4.93, "mean_sound_speed_km_per_s": 5.47, "debye_temperature_K": 744, "minimum_lattice_thermal_conductivity_W_per_m_K": 2.1}, "measured": ["Measured: density 3.21 g/cm³ (chondrodite).", "Measured: density 3.205 g/cm³ (chondrodite, X-ray density, X-ray cell volume).", "Measured: density 3.16 g/cm³ (chondrodite, synthetic, measured specific gravity)."], "ground_state": {"method": "r²SCAN", "program": "dft", "energy_above_hull_meV_per_atom": 0, "magnetic_order": "none"}, "run_times": {"this_property": ["r²SCAN relaxation in a fixed cell for the elastic constants, 3 runs (34 atoms, 48 k-points, 4 steps): 12 to 24 s each on 16 vCPUs, summing to 54 s.", "r²SCAN relaxation in a fixed cell for the elastic constants, 5 runs (34 atoms, 48 k-points, 4 steps): 30 to 99 s each on 4 vCPUs, summing to 4.8 min.", "Together these used 34 vCPU-minutes."]}}